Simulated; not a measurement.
{"what": "Modifying a surface, as before an etch: OH replaced by F, on Ge(100)-(2×1), with one OH and one H on each dimer, and every OH on the same side of the row", "coverage": "1 exchange in the cell, which is 0.8 per nm², or 1/8 for each (1×1) cell of the unreconstructed face", "series": "The coverage changes, through 1, 2, 3 and 4 in the cell.", "method": "Plane-wave PAW DFT in our DFT code, with a smooth cutoff centred on 570 eV, a Γ-centred 3×3 mesh, a dipole correction, and Gaussian smearing of 0.02 eV, extrapolated to zero. Slabs and gases were relaxed in r²SCAN+rVV10. RPBE, rev-vdW-DF2 and HSE06 are single points on the r²SCAN+rVV10 structures and lattice, and of those only rev-vdW-DF2 has dispersion. The cell keeps the untreated lattice, so a modified layer can be strained. Energies have no zero-point, thermal or spin–orbit terms, and none is a barrier. Each slab's energy had a search for lower electronic states, spin-polarised ones included (a lighter one in HSE06). Each gas is the lowest of a few shapes, in each functional's own lowest spin, which needn't be the measured ground state.", "starting_surface": "Ge₅₆H₂₄O₄, over 128.0 Å². The slab was cut from the bulk crystal, with 7 atomic layers and an H-capped back. The lowest 2 layers and their H are held. The best arrangements from annealing with the learned potential PET-MAD-S were at most 0.01 eV lower in DFT.", "search": "Basin hopping with short anneals, on the learned potentials PET-MAD-XS and PET-MAD-S (1.6), which have no spin, tried 4,256 structures, with the added atoms on the surface, in its bonds and beneath it. The lowest structures on like materials and with other added elements were also tried here, first on a learned potential. The surface's own atoms could move, but none was added or lost beyond the exchange, which fixes only the net composition. A structure didn't count if a molecule had come off (but for a hydride that hydrogen bonds hold), if two like added atoms had bonded, if one lay among the held atoms, or if it stood over 6 Å above the starting top. Nor did one in which another OH had come apart, though that can be downhill by itself. DFT calculated 8 of them and relaxed 8, with PET-MAD-S choosing the optimiser's steps. The lowest in this cell needn't be the real surface's form, nor one that it can reach.", "known_errors": "This kind's check against measurements passed for structures, and missed for energies and levels. In r²SCAN+rVV10, 25 bond lengths of adatoms on metals, Si and Ge were off by a mean 1.3% (0.03 Å), and the commonest site was right in all 30 layers, though for I on Ni(100) the lowest structure was a rebuilt one, and not the measured overlayer. It overbound H, O, Cl and I on metals by a mean 12% of the bond to the free atom (0.41 eV in 14 cases, against a mark of 8%), and by 28% in the four with a halogen. On those 14, rev-vdW-DF2 erred by 12% and RPBE by 5%. They take the lowest calculated coverage, which can be below the measured one. In r²SCAN+rVV10, eight changes of a work function, ionisation energy or electron affinity were off by a mean 38% (0.51 eV, against a mark of 25%), and 11 of 12 measured signs were right. The largest error was 87% (2.6 eV), for O on diamond, where the search found a rebuilt layer that the real surface needn't have. No binding energy was checked on a semiconductor. Against nine measured enthalpies of reactions among main-group gases, the bare electronic energies were off by a mean 2% (0.16 eV) in r²SCAN+rVV10, 8% in RPBE, 5% in rev-vdW-DF2 and 2% in HSE06. Against four of tungsten's fluorides, which also lack spin–orbit coupling, r²SCAN+rVV10 overbound by a mean 7% (0.9 eV). Removal energies haven't been checked against measurements, and aren't etch rates. They can jump by several eV between coverages, with how well the hole heals. Of about 1,600 whose remaining atoms another calculation also reached, a fifth were over 10% lower with the rest in its lowest known form. RPBE's removal energies can be far below the others'. In one test each on Si, TiN and HfO₂, relaxing the slabs in RPBE at its own volume raised them by 1, 5 and 19% (up to 0.65 eV), which closed under a fifth of that difference. A second search, twice as hard and from another seed, ended over 0.05 eV a cell above or below the first in 3 of 78 plain overlayers, and in 33 of 76 rebuilt layers. Those 33 differed by a median 3% of the mean reaction energy (0.04 eV), and four by over 10%. On the same structures and one k-point, VASP differed from our DFT code by a mean 0.7% in both 173 reaction energies (0.01 eV) and 100 removal energies (0.03 eV).", "lowest_structure_in_r²SCAN+rVV10": "The added atoms lie on the surface, and break none of its back bonds.", "reaction_energies_eV (negative is downhill)": [{"reaction": "OH(surface) + HF(g) → F(surface) + H₂O(g)", "mean_from_the_starting_surface": {"r²SCAN+rVV10": -0.29, "RPBE": -0.33, "rev-vdW-DF2": -0.28, "HSE06": -0.29}, "methods_on_its_sign": "they agree"}, {"reaction": "OH(surface) + 1/2 F₂(g) → F(surface) + 1/2 O₂(g) + 1/2 H₂(g)", "mean_from_the_starting_surface": {"r²SCAN+rVV10": -0.62, "RPBE": -0.67, "rev-vdW-DF2": -0.56, "HSE06": -0.58}, "methods_on_its_sign": "they agree"}], "taking_off_an_atom": {"about": "The energy to take one atom of the surface into the gas, alone or with ligands from within 5 Å. PET-MAD-S ranked up to 12 unlike atoms that have enough within that reach, mostly with only their own and the nearest others, and DFT relaxed what the easiest of those left behind. That had no further search, so each value is an upper bound on its reaction's energy in this cell. A lone atom was taken from a modified site. Bonds and moves are net changes, since a like atom can drop into the hole. Only these products were tried.", "from_this_surface": [{"leaves_as": "GeF(g)", "its_unpaired_electrons_in_r²SCAN+rVV10": 1, "energy_eV": {"r²SCAN+rVV10": 4.95, "RPBE": 3.66, "rev-vdW-DF2": 4.2, "HSE06": 4.76}, "methods_on_the_sign": "they agree", "bonds_cut": {"Ge–Ge": 3}, "its_ligands": "It had 1 of its 1 ligand already. For this product no atom was tried with its neighbours' ligands, which could cost less.", "atoms_tried": 1, "largest_move_of_the_rest_Å": 1.47}], "from_the_starting_surface": [{"leaves_as": "GeH(g)", "its_unpaired_electrons_in_r²SCAN+rVV10": 1, "energy_eV": {"r²SCAN+rVV10": 5.63, "RPBE": 4.4, "rev-vdW-DF2": 4.88, "HSE06": 5.51}, "methods_on_the_sign": "they agree", "bonds_cut": {"Ge–Ge": 3}, "its_ligands": "It had 1 of its 1 ligand already. For this product no atom was tried with its neighbours' ligands, which could cost less.", "atoms_tried": 2, "largest_move_of_the_rest_Å": 1.67}]}, "the_modified_layer": {"about": "All in r²SCAN+rVV10, as means over each group. For the surface's own atoms, two numbers are the values before and after the modification. Bonds are judged by distance. A back bond joins two of the starting surface's atoms, other than H and terminal groups, and counts as broken once it's 25% longer or another atom has gone into it. ICOHP (more negative for a stronger covalent bond, and not a bond energy) and the bond order ICOBI come from our DFT code's own, still provisional projection, and compare only between bonds of the same elements. Bader's charges are left out where their basins are in doubt. Löwdin's depend on the projection, and show only trends.", "added_atoms": [{"atoms": "1 F, bonded to 1 Ge", "height_over_those_Å": 1.65, "Bader_charge_e": -0.73, "Löwdin_charge_e": -0.49, "F–Ge": {"length_Å": 1.763, "ICOHP_eV": -6.63, "ICOBI": 0.65}}], "lowest_and_highest_added_atom_over_the_starting_top_Å": [-0.51, -0.51], "mean_distance_to_the_nearest_like_added_atom_Å": {"F": 11.31}, "the_surface's_atoms": [{"atoms": "1 Ge, bonded to 1 F of the added atoms", "rise_Å": -0.03, "Bader_charge_e": [0.65, 0.66], "change_of_Löwdin_charge_e": 0.07, "back_bonds_an_atom": {"before": 3.0, "kept": 3.0}, "kept_back_bonds": {"to": "Ge", "length_Å": [2.469, 2.468], "ICOHP_eV": [-5.1, -5.14], "ICOBI": [0.852, 0.859]}}], "broken_back_bonds_in_the_cell": 0}, "levels_eV": {"about": "The edges are the highest filled and lowest empty levels on the mesh, from the vacuum over the top face. The whole slab's are often states of its untreated back, so the upper half's take only levels with a third or more of their weight above about the starting slab's middle, and can jump by 1 eV or more as a level crosses that share. They are a thin slab's, which may be surface states, and aren't the bulk's ionisation energy or electron affinity.", "edges": {"r²SCAN+rVV10": {"before": {"whole_slab": [-5.06, -3.68], "upper_half": [-5.06, -3.68]}, "after": {"whole_slab": [-5.31, -3.94], "upper_half": [-5.31, -3.94]}}, "HSE06": {"before": {"whole_slab": [-5.29, -3.54], "upper_half": [-5.29, -3.54]}, "after": {"whole_slab": [-5.54, -3.79], "upper_half": [-5.54, -3.79]}}}, "rise_of_the_vacuum_level_over_the_held_atoms'_potential": {"r²SCAN+rVV10": 0.26, "RPBE": 0.25, "rev-vdW-DF2": 0.25, "HSE06": 0.27}}, "other_structures": {"others_that_r²SCAN+rVV10_relaxed_to_within_0.01_to_0.2_eV_a_cell": 5, "some_with_other_sites_or_bonds (which needn't be the next lowest)": [{"r²SCAN+rVV10_energy_above_this_one_eV_a_cell": 0.59, "added_atoms": "1 F bonded to 2 Ge. Broken bonds of the surface's own: 1."}]}, "structure": {"about": "Relaxed in r²SCAN+rVV10, in Cartesian Å, and without its 56 deepest atoms.", "cell": [[11.313, 0.0, 0.0], [0.0, 11.313, 0.0], [0.0, 0.0, 31.0]], "added": ["F 0.26 11.29 12.87"], "others": ["H 5.39 5.23 13.42", "H 2.40 2.26 13.37", "H 7.76 7.77 13.22", "O 8.45 8.37 12.92", "O 2.98 2.87 12.91", "O 5.91 5.83 12.87", "H 2.69 8.64 12.73", "H 11.16 5.78 12.73", "H 5.51 0.14 12.73", "H 8.35 2.98 12.72", "Ge 10.79 6.16 11.29", "Ge 5.15 0.51 11.28", "Ge 2.34 8.98 11.28", "Ge 7.98 3.34 11.28", "Ge 8.99 7.92 11.27", "Ge 3.38 2.29 11.25", "Ge 6.22 5.14 11.23", "Ge 0.58 10.76 11.22", "Ge 9.94 9.82 10.06", "Ge 1.33 7.14 10.03", "Ge 4.31 4.18 10.02", "Ge 7.00 1.49 10.02", "Ge 4.18 9.97 10.01", "Ge 9.83 4.31 10.01", "Ge 1.50 1.35 9.99", "Ge 7.15 6.99 9.95"]}, "run_times": ["r²SCAN+rVV10 relaxation of the starting surface in our DFT code, with other functionals' single points (84 atoms): 791 s on 16 vCPUs (AMD EPYC).", "r²SCAN+rVV10 relaxations of a gas in our DFT code, with other functionals' single points, 7 runs (2 to 3 atoms): 29 to 1,851 s each on 8 vCPUs (AMD EPYC).", "r²SCAN+rVV10 relaxations with the treatment undone, in our DFT code (84 atoms): 999 s on 16 vCPUs (AMD EPYC 9755).", "r²SCAN+rVV10 relaxations of the surfaces that products leave behind, in our DFT code, with other functionals' single points, 2 runs (81 to 82 atoms): 9,849 to 18,940 s each on 16 vCPUs (Intel Xeon).", "HSE06 single points in our DFT code, from r²SCAN+rVV10's states, 2 runs (83 to 84 atoms): 103 to 111 s each on one H100.", "basin hopping on the learned potentials PET-MAD-XS and PET-MAD-S (1.6), 2 runs (83 atoms): 710 to 1,162 s each on 16 vCPUs (AMD EPYC, Intel Xeon).", "r²SCAN+rVV10 relaxations of a coverage's candidates in our DFT code, with other functionals' single points (83 atoms): 5,456 s on 16 vCPUs (Intel Xeon).", "relaxations with a learned potential, and not DFT, 2 runs (83 atoms): 1 s each on one shared H100."]}